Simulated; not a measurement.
{"formula": "LaTiO3", "space_group": "Pnma", "property": "electric field gradients and quadrupole couplings", "method": {"name": "r²SCAN+U (U = 1.4 eV on Ti)", "program": "dft", "known_error": "In our tests on 74 crystals, none a known magnet or with a U, 83 quadrupole couplings lay typically 10% from the measured ones, but small ones can be far off, and in four salts with nearly degenerate d orbitals Fe's Mössbauer splittings were mostly 1.6 to 3 times too large."}, "notes": ["The gradients are for atoms at rest. Vzz is the tensor's principal value of largest size. A coupling is the size of eQVzz/h, for the isotope's tabulated quadrupole moment Q (Stone, IAEA, INDC(NDS)-0833, 2021). A site's number counts its element's sites in the structure's order.", "The gradients are those of the magnetic state, whose order, uneven filling of the orbitals or slight distortion can give a site a gradient or an asymmetry that the structure's symmetry forbids. Where it makes a site's atoms differ, the largest is given. An NQR line leaves out the hyperfine field of that order, which would split it.", "The remaining notes are on the crystal's structure and ground state.", "r²SCAN+U can choose the wrong magnetic order, or give one to a crystal that really has none.", "A U can give moments to a compound with one d electron that really has none, as it does the metal SrVO₃, and VO₂, whose ions really pair."], "caution": "Some of these results are doubtful; see the notes after them.", "structure": {"cell": {"a": 5.639, "b": 7.962, "c": 5.62}, "sites": [["La", "4c", 0.052, 0.25, 0.492], ["Ti", "4a", 0, 0, 0], ["O", "4c", 0.4903, 0.25, 0.5851], ["O", "8d", 0.2001, 0.5425, 0.7094]], "relaxed_in": "r²SCAN+U (U = 1.4 eV on Ti)", "starting_structure": "a measured one from the Crystallography Open Database"}, "values": {"sites": {"La": {"Vzz_1e21_V_per_m2": -10.6, "asymmetry": 0.64, "Vzz_axis": "at 47° to its shortest bond (to O)", "isotope": "139La", "quadrupole_coupling_size_MHz": 52.7, "highest_NQR_line_MHz": 10.8}, "Ti": {"Vzz_1e21_V_per_m2": 5.76, "asymmetry": 0.92, "isotope": "49Ti", "quadrupole_coupling_size_MHz": 34.4, "highest_NQR_line_MHz": 6.7}, "O1": {"Vzz_1e21_V_per_m2": -1.15, "asymmetry": 0.82, "isotope": "17O", "quadrupole_coupling_size_MHz": 0.714, "highest_NQR_line_MHz": 0.195}, "O2": {"Vzz_1e21_V_per_m2": -1.21, "asymmetry": 0.81, "isotope": "17O", "quadrupole_coupling_size_MHz": 0.751, "highest_NQR_line_MHz": 0.205}}}, "ground_state": {"method": "r²SCAN+U", "program": "dft", "energy_above_hull_meV_per_atom": 0, "magnetic_order": "antiferromagnetic"}, "notes_on_the_results": {"notes": ["Where the asymmetry is near 1, Vzz's sign and axis say little.", "The remaining notes are on the crystal's structure and ground state.", "The lowest calculated mixture of competing phases rests on the fitted energy of Ti, with which that metal's compounds are usually off by 0.1 eV for each of its atoms, and seldom by over 0.3. Alloys and other metal-rich compounds of Ti are left out in r²SCAN+U, and one of them might lower the mixture.", "The electrons with a U may settle in several states, and this is the lowest that a search found in this cell."]}, "run_times": {"this_property": ["r²SCAN+U single point with electric field gradients (20 atoms, 150 k-points, spin-polarised): 40 s on 16 vCPUs (Intel Xeon)."]}}